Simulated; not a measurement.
{"formula": "Zn7GaAl4", "space_group": "P-3m1", "property": "relaxed structure and formation energy", "method": {"name": "r²SCAN", "program": "dft", "known_error": "On alloys and other crystals with few anions or none in our tests, it missed measured formation enthalpies by 0.05 eV per atom and volumes by 1.5% on average. Its competing phases and elements may have used any of our builds. Put on one zero, their energies agreed within 0.13 meV per atom in nine of ten, but about one magnetic run in fifty ended in another state."}, "notes": ["A learned potential took the relaxation's first steps, and DFT finished it. No distortion of lower symmetry was looked for, except any that an order of spins or orbitals brings, so the crystal may be unstable against one.", "The hull is built from a list of measured and predicted phases of these elements, in the same method. Most of those were relaxed by a learned potential and then loosely by DFT, which in a few left the potential's cell as it was.", "The states at the Fermi level are averaged over about 0.1 eV.", "A label such as Zn1 counts that element's sites, in the structure's order.", "The formation energy is relative to hcp Zn, α-Ga and fcc Al.", "Our list of phases has no other structure of this formula, so none was compared."], "structure": {"cell": {"a": 2.837, "c": 26.176}, "sites": [["Zn", "1a", 0, 0, 0], ["Zn", "2c", 0, 0, 0.2473], ["Zn", "2d", "1/3", "2/3", 0.1667], ["Zn", "2d", "1/3", "2/3", 0.4144], ["Ga", "1b", 0, 0, 0.5], ["Al", "2d", "1/3", "2/3", 0.669], ["Al", "2d", "1/3", "2/3", 0.9167]], "relaxed_in": "r²SCAN", "before_relaxation": {"source": "a calculated one from the Alexandria database", "space_group": "P-3m1", "cell": {"a": 2.904, "c": 26.135}, "sites": [["Zn", "1a", 0, 0, 0], ["Zn", "2c", 0, 0, 0.2489], ["Zn", "2d", "1/3", "2/3", 0.1667], ["Zn", "2d", "1/3", "2/3", 0.4151], ["Ga", "1b", 0, 0, 0.5], ["Al", "2d", "1/3", "2/3", 0.6681], ["Al", "2d", "1/3", "2/3", 0.9168]]}}, "values": {"formation_energy_eV_per_atom": 0.037, "energy_above_hull_meV_per_atom": 37, "cohesive_energy_eV_per_atom": 2.26, "band_gap_eV": 0.0, "states_at_fermi_level_per_eV_per_atom": 0.28, "unenhanced_sommerfeld_coefficient_mJ_per_K2_per_mol_of_atoms": 0.66, "density_g_per_cm3": 5.78, "volume_Å3_per_atom": 15.2, "magnetic_order": "none", "dimensions_of_bonding": 3, "is_polar": false, "nearest_neighbours_Å": {"Zn–Zn": 2.67, "Zn–Al": 2.73, "Zn–Ga": 2.77}, "neighbours": {"Zn1": "6 Al at 2.73 Å and 6 Zn at 2.84 Å [cuboctahedron]", "Zn2 and Zn3": "9 Zn at 2.67 to 2.84 Å and 3 Al at 2.73 Å [cuboctahedron]", "Zn4": "3 Al at 2.73 Å, 3 Ga at 2.77 Å and 6 Zn at 2.84 Å [cuboctahedron]", "Ga": "6 Zn at 2.77 Å and 6 Ga at 2.84 Å [cuboctahedron]", "Al1 and Al2": "6 Zn at 2.73 Å and 6 Al at 2.84 Å [cuboctahedron]"}, "lowest_mixture_of_other_formulas": [{"formula": "Zn", "share_of_atoms": 0.583}, {"formula": "Al", "share_of_atoms": 0.333}, {"formula": "Ga", "share_of_atoms": 0.083}], "energy_above_that_mixture_meV_per_atom": 37}, "notes_on_the_results": {"notes": ["The relaxed crystal is itself among the listed phases, one from Alexandria.", "No lower state came from starting with parallel spins."]}, "run_times": {"relaxation_and_ground_state": ["The learned potential PET-MAD, first guess at the structure, which DFT may not use (12 atoms): 13 s on 4 vCPUs (AMD EPYC).", "r²SCAN single point, 5 runs (12 atoms): from 7 s (225 k-points, light settings) to 18 s (648 k-points) on 4 vCPUs (AMD EPYC), summing to 58 s.", "r²SCAN relaxation, 2 runs (12 atoms): 14 s (338 k-points, 9 steps) and 24 s (648 k-points, 12 steps) on 16 vCPUs (AMD EPYC).", "r²SCAN single point with band energies (12 atoms, 392 k-points, bands at 122 k-points): 10 s on 16 vCPUs (AMD EPYC).", "Together these used 18 vCPU-minutes."]}}